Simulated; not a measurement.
{"film": "amorphous Ga–Zn oxide (Ga:Zn = 1:1)", "defect": "one H in an oxygen vacancy", "method": "Plane-wave PAW DFT in VASP 6.6.1, with the potentials In_d, Ga_d_GW, Zn, O and H, at 450 eV, in a periodic amorphous cell of about 72 metal atoms, made self-consistent at the one k-point (¼, ¼, ¼). Each run begins with a rough one in PBEsol, which in a charged cell gives a BRMIX warning, as it starts from neutral atoms. Every run is a single point at a structure that r²SCAN relaxed in our DFT code, in a cell that a learned potential had quenched. A defect's structure is a minimum from a search about one site. It needn't be the lowest there, nor its charge the stable one. The cell has one defect for about 100 O, and a uniform background cancels any charge. Its O are matched to the perfect film's by the least movement, which also names any vacant site, and a distance from the defect is from the nearest of that site and its H. r²SCAN and LAK are meta-GGAs, and HSE06 is a screened hybrid. A hyperfine coupling, as ESR or ENDOR sees it, is between the cell's one unpaired electron and a nucleus, with the atoms at rest, scalar relativity and no spin–orbit coupling. It has an isotropic (Fermi contact) part and a dipolar one, and its principal values include both. The core's polarisation is included for O, and left out for the metals. The nuclear g-factors are 5.586 for ¹H, −0.758 for ¹⁷O, 1.231 for ¹¹⁵In, 1.344 for ⁶⁹Ga and 0.350 for ⁶⁷Zn, from PySCF's table. An atom's spin is that within its own sphere, so the atoms' spins add up to less than one, and H's small sphere holds only about 37% of a neutral H atom's. The spread is the share of the atoms over which the spin lies, by the participation ratio of their spins' sizes. The pattern's standard deviation is that in field of all the ESR lines together, resolved splittings included, from the couplings of all the cell's In, Ga and H, taken as those isotopes, over all directions, at a g of 2 and in a much greater field. It isn't one line's width, and where one nucleus gives most of it, ESR may see separate lines. In, Ga and Zn count as bonded to O within 2.65, 2.35 and 2.5 Å, and to H within 2.45, 2.2 and 2.25, and H to O within 1.3.", "film's_making": "The film is modelled by 8 cubic, periodic and stoichiometric cells of 162 atoms, with no surface and no hydrogen of their own. A learned potential cooled each from a melt, at 10 K/ps from 1,900 to 700 K, at no pressure. r²SCAN relaxed the cells to zero pressure, though a cube keeps a shear stress of about 1 GPa, and aged them: it put a vacancy (neutral, and +2) or a proton at each O, or a hydride beside each metal atom, relaxed, undid that and relaxed again, and kept any form that was over 0.04 eV lower with no O–O or metal–metal bond. A wider search can still find lower ones. A sputtered or ALD film isn't made so, and its structure may differ.", "known_errors": "Such a form is almost never the stable one, and many sites have none. Of about 2,100, 99% lay over the mean of the two neighbouring charges in HSE06, and a neutral H atom by 1.7 to 3.2 eV. In eight small radicals in r²SCAN, each element's largest principal values were on average within 3% of those of PySCF with all electrons. In another, whose spin lies in a p orbital of O, r²SCAN's isotropic part there was 50% too large, and HSE06's 4%. At a Zn with spin in its d shell, the core's term that is left out can exceed the isotropic coupling. In six defects' cells in r²SCAN, four k-points moved the largest isotropic coupling by at most 3%, though in three the gap closed, so a larger cell, which wasn't tried, might not hold the electron so. LAK's and HSE06's values are at r²SCAN's structure, and would differ at their own. No second code has repeated a film.", "lab_check": "Against the largest principal values at ten nuclei, of interstitial Zn in ZnSe, H in CaF₂, muonium in MgO and the radicals ZnH, GaO and InO, HSE06's median miss was 5%, with eight within 30%, which passes our bars of 15% and three quarters. r²SCAN's was 5%, and LAK's 6%. But the only Ga and In among them, in GaO and InO, were 46 and 68% too small in HSE06, 30 and 44% in r²SCAN, and 10 and 12% in LAK. We found no measured coupling of a vacancy, or in a film.", "series": "Hyperfine couplings: single H atoms in oxygen vacancies in amorphous Ga–Zn oxide (Ga:Zn = 1:1)", "cell": {"name": "cell 3, site 128, from a later search", "atoms_with_no_defect": "Ga36 Zn36 O90", "side_Å": 12.71, "film's_density_g/cm³": 5.17}, "charge": "0", "hydrogen_is": "H on metal", "metals_about_the_vacant_site_in_the_perfect_film": "GaZn3", "atoms_within_4_Å_of_the_defect_or_described_below,_by_their_numbers_in_this_cell,_xyz_in_Å": "the vacant site: 0.18 -0.38 -0.16; H 161: 0.00 0.00 0.00; Zn 44: -0.15 1.67 0.02; Zn 37: -0.53 -0.48 1.57; Ga 4: 1.96 -1.56 -0.01; O 75: 2.49 0.17 0.72; O 124: 0.98 -2.88 -0.69; O 118: 0.54 -2.08 2.00; O 135: -2.37 -0.80 1.31; O 130: 2.65 -0.80 -1.59; O 90: -1.97 2.04 0.58; Zn 66: -0.99 -3.07 -0.65; O 158: 0.05 2.47 -1.72; O 132: 0.81 2.53 1.45; Ga 6: 1.81 1.01 2.33; Ga 32: -3.05 0.58 0.30; O 100: 0.10 0.66 3.08; Ga 28: 3.30 1.00 -0.93; O 150: -3.17 0.17 -1.48; O 101: -0.93 -2.80 -2.51; O 134: 0.82 0.06 -3.74; Ga 5: 0.90 1.79 -3.19; Ga 26: 2.21 -1.04 -3.36; O 149: 3.37 -2.45 0.80; Zn 54: -0.40 -3.82 1.84; Ga 33: 0.53 -3.72 -3.16; Zn 52: 1.46 -4.77 -0.43; O 103: -0.32 -5.04 0.28", "about_this_form": ["This form is a minimum in r²SCAN, but not in HSE06. Relaxing it in HSE06 in our DFT code led to another structure, with a move of 0.7 Å and a formation energy about 0.1 eV lower. All values here, HSE06's included, are at r²SCAN's structure.", "A wider search in r²SCAN has since found a lower form at this site and charge.", "In r²SCAN this form's highest filled level lies over the conduction edge or within 0.3 eV of it, so in a larger cell the band may take its electrons."], "electrons": "one more than O²⁻, OH⁻, H⁻ and H₂ need", "spin's_spread": {"r²SCAN": 0.062, "LAK": 0.05, "HSE06": 0.042}, "atom_with_the_most_spin_in_its_sphere": {"r²SCAN": "Zn 66", "LAK": "Zn 66", "HSE06": "Zn 66"}, "nuclei,_which_are_any_H_and_the_atoms_with_the_most_spin_or_contact_density": [{"nucleus": "¹H of atom 161", "neighbours_(and_how_many_O_each_metal_has)": "Zn at 1.68 Å (3 O), Zn at 1.72 Å (3 O); nearest O at 2.60 and 2.82 Å", "spin_in_s,_p_and_d": {"r²SCAN": "0.004 0.000 0.000", "LAK": "0.003 0.000 0.000", "HSE06": "0.003 0.000 0.000"}, "isotropic_coupling_MHz": {"r²SCAN": 14.4, "LAK": 13.1, "HSE06": 11.4}, "principal_values_MHz": {"r²SCAN": [13.1, 13.2, 16.9], "LAK": [11.7, 11.8, 15.7], "HSE06": [9.9, 10.0, 14.4]}}, {"nucleus": "⁶⁷Zn of atom 66", "neighbours": "O at 1.88, 1.98 and 2.27 Å; nearest metal Zn at 2.66 Å", "from_the_defect_Å": 2.97, "in_the_perfect_film": "O at 1.84, 1.90 and 1.97 Å; nearest metal Ga at 3.05 Å", "moved_from_there_Å": 2.21, "spin_in_s,_p_and_d": {"r²SCAN": "0.121 0.054 -0.011", "LAK": "0.137 0.063 -0.015", "HSE06": "0.135 0.057 -0.008"}, "isotropic_coupling_MHz": {"r²SCAN": 568, "LAK": 619, "HSE06": 613}, "principal_values_MHz": {"r²SCAN": [561, 561, 584], "LAK": [609, 610, 636], "HSE06": [604, 605, 630]}}, {"nucleus": "¹⁷O of atom 103", "neighbours_(and_how_many_O_each_metal_has)": "Ga at 1.85 Å (4 O), Zn at 1.94 Å (4 O), Zn at 1.98 Å (4 O), Zn at 2.27 Å (3 O)", "from_the_defect_Å": 4.71, "in_the_perfect_film": "Ga at 1.83 Å (4 O), Zn at 1.87 Å (4 O), Zn at 1.91 Å (4 O)", "moved_from_there_Å": 0.32, "spin_in_s,_p_and_d": {"r²SCAN": "0.012 0.032 0.000", "LAK": "0.011 0.035 0.000", "HSE06": "0.014 0.035 0.000"}, "isotropic_coupling_MHz": {"r²SCAN": -112, "LAK": -111, "HSE06": -126}, "principal_values_MHz": {"r²SCAN": [-106, -106, -126], "LAK": [-105, -105, -124], "HSE06": [-118, -118, -141]}}, {"nucleus": "⁶⁷Zn of atom 54", "neighbours": "O at 1.95, 1.98, 1.98 and 2.13 Å; nearest metal Zn at 2.66 Å", "from_the_defect_Å": 4.02, "in_the_perfect_film": "O at 1.91, 1.93, 1.95 and 2.15 Å; nearest metal Ga at 2.94 Å", "moved_from_there_Å": 0.19, "spin_in_s,_p_and_d": {"r²SCAN": "0.018 0.009 0.007", "LAK": "0.016 0.009 0.007", "HSE06": "0.021 0.011 0.007"}, "isotropic_coupling_MHz": {"r²SCAN": 82.2, "LAK": 73.8, "HSE06": 92.7}, "principal_values_MHz": {"r²SCAN": [78.7, 80.3, 87.4], "LAK": [70.0, 71.6, 79.8], "HSE06": [88.9, 90.5, 98.8]}}, {"nucleus": "¹⁷O of atom 124", "neighbours_(and_how_many_O_each_metal_has)": "Ga at 1.79 Å (4 O), Zn at 1.96 Å (4 O), Zn at 1.98 Å (3 O)", "from_the_defect_Å": 2.68, "in_the_perfect_film": "Ga at 1.84 Å (5 O), Ga at 1.88 Å (4 O), Zn at 1.96 Å (4 O)", "moved_from_there_Å": 0.47, "spin_in_s,_p_and_d": {"r²SCAN": "0.004 0.019 0.000", "LAK": "0.004 0.021 0.000", "HSE06": "0.005 0.019 0.000"}, "isotropic_coupling_MHz": {"r²SCAN": -39.1, "LAK": -37.3, "HSE06": -44.2}, "principal_values_MHz": {"r²SCAN": [-34.8, -35.4, -47.0], "LAK": [-33.0, -33.4, -45.6], "HSE06": [-39.4, -40.1, -53.0]}}, {"nucleus": "⁶⁷Zn of atom 52", "neighbours": "O at 1.94, 1.94, 1.96 and 2.06 Å; nearest metal Ga at 2.91 Å", "from_the_defect_Å": 4.58, "in_the_perfect_film": "O at 1.87, 1.96, 2.01 and 2.08 Å; nearest metal Ga at 2.76 Å", "moved_from_there_Å": 0.18, "spin_in_s,_p_and_d": {"r²SCAN": "0.008 0.002 0.001", "LAK": "0.007 0.001 0.002", "HSE06": "0.008 0.001 0.001"}, "isotropic_coupling_MHz": {"r²SCAN": 37.2, "LAK": 32.0, "HSE06": 34.5}, "principal_values_MHz": {"r²SCAN": [36.7, 37.3, 37.7], "LAK": [31.4, 32.1, 32.6], "HSE06": [34.0, 34.5, 34.9]}}, {"nucleus": "⁶⁹Ga of atom 33", "neighbours": "O at 1.84, 1.85, 1.89 and 1.94 Å; nearest metal Zn at 3.00 Å", "from_the_defect_Å": 4.5, "in_the_perfect_film": "O at 1.86, 1.86, 1.88 and 1.91 Å; nearest metal Zn at 2.76 Å", "moved_from_there_Å": 0.58, "spin_in_s,_p_and_d": {"r²SCAN": "0.008 0.001 0.000", "LAK": "0.007 0.001 0.000", "HSE06": "0.007 0.001 0.000"}, "isotropic_coupling_MHz": {"r²SCAN": 164, "LAK": 146, "HSE06": 138}, "principal_values_MHz": {"r²SCAN": [163, 163, 165], "LAK": [145, 145, 148], "HSE06": [138, 138, 140]}}], "ESR_pattern's_standard_deviation_mT": {"whole": {"r²SCAN": 10.2, "LAK": 8.5, "HSE06": 8.5}, "without_the_nucleus_that_adds_most": {"r²SCAN": 7.8, "LAK": 6.2, "HSE06": 6.4}}, "run_times": ["r²SCAN single point with spin, and hyperfine couplings, in VASP (162 atoms): 1,341 s on 16 vCPUs (Intel Xeon).", "LAK single point with spin, and hyperfine couplings, in VASP (162 atoms): 1,181 s on 16 vCPUs (Intel Xeon).", "HSE06 single point with spin, and hyperfine couplings, in VASP (162 atoms): 3,592 s on 32 vCPUs (Intel Xeon)."]}